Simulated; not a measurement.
{"fragment": "Co(acac)3", "formula": "CoC15H21O6", "abbreviations": {"acac": "acetylacetonate, C5H7O2"}, "face": "CoSi(100)", "about": "Part of a network of reactions for the thermal atomic layer deposition of CoSi on itself. The slab was cut from the crystal at rev-vdW-DF2's lattice (a = 4.419 Å), and is 7.5 Å thick, with its lowest 50% of atoms held and Co and Si outermost. In rev-vdW-DF2 it had the lowest surface energy, by only 1 to 3%, of 29 endings of 6 low-index faces that aren't polar, each in its smallest cell, at chemical potentials midway between those of the film's equilibria with its two neighbouring solids. In rev-vdW-DF2's tests of this slab with Cl, CO and an adatom, a finer k-mesh than the energies' moved an energy of adsorption by up to 0.008 eV (0.5%), a wider cell (where the site was the same) by 0.005 eV (0.3%), and more held layers by 0.01 eV (0.7%), where the percentages are of those energies' mean size. The clean slab has no moment in rev-vdW-DF2, but r²SCAN+rVV10 has a magnetic state that is 20 meV an atom lower, which isn't used.", "method": "Plane-wave PAW DFT. rev-vdW-DF2 made the structures and vibrations, from starts that learned potentials proposed, and r²SCAN+rVV10, optB88-vdW and RPBE are single points on those structures. optB88-vdW is close kin to rev-vdW-DF2, so their agreement shows little, and RPBE has no dispersion, so it binds large fragments too weakly. A star marks what is adsorbed. Each fragment is alone in its cell on a clean face, where a film that grows is crowded and rough. Energies are electronic, with no zero-point energy unless they say so. The slab is Co64Si64, with its lowest 64 atoms held, in a cell of 1.56 nm² by 27.5 Å, with a dipole correction. Its k-mesh is 2×2 shifted for structures and 2×2 shifted for energies, which are extrapolated from a Gaussian smearing of 0.2 eV. Each energy had a search for lower electronic states. rev-vdW-DF2's also tested for a magnet, and the other methods have spin only where it found one. Free molecules and solids were relaxed in rev-vdW-DF2 too, in cells and meshes of their own, and each method has one cutoff for them and the slab. Atoms count as bonded within 1.22 times the sum of their covalent radii plus 0.1 Å, and hollows of different stacking aren't told apart. Wavenumbers are with the slab held still, so by the reduced mass the stretch of a bond to one of its atoms is too low, by up to about half where that atom is much the lighter.", "search": "The learned potential PET-MAD relaxed 112 starts, which were made by bringing the free molecule down onto the face, so a form that lies behind a barrier isn't among them. It then tried 96 changes to the lowest. Another learned potential relaxed 144 more starts. DFT relaxed 4 of the proposed structures. Its metal stayed off the slab. ", "known_errors": ["Against 9 binding energies of H, O and small molecules on Ru, Rh and Ir, derived from measurements, the mean absolute error was 0.33 eV (29% of the mean size) in rev-vdW-DF2, 0.49 (43%) in r²SCAN+rVV10, 0.33 (29%) in optB88-vdW and 0.29 (25%) in RPBE. In rev-vdW-DF2, all of them were too strong. RPBE's error is mostly that of NH₃ and two alkanes, which it binds too weakly or not at all. In rev-vdW-DF2, 7 differences between them of over 0.2 eV (0.61 on average) were 25% off, and 100% had the right sign. So rev-vdW-DF2 missed our pass mark (0.2 eV and 25%, with differences under 50% off and 85% right in sign). Trends between faces are barely tested. No measured case had a halogen, a precursor or a large ligand, or was on Mo or a compound.", "In all 26 whole reactions that were checked against tabulated enthalpies (of metal halides, carbonyls and RuO₄), all four methods put the way from the gaseous precursor to the film too far uphill, by a mean 1.6 to 1.9 eV a molecule (47% to 57% of the mean size). Their spread doesn't show this error, and how it's shared among the steps is unknown.", "A random 75 early fragments were searched again, about three times as hard and from another seed. In rev-vdW-DF2 that found a state over 0.1 eV lower (3% of a mean formation energy) in 6 of them, by at most 0.8 eV. The larger ones among them had had about 50 to 65 starts on PET-MAD, where later ones have 112."], "adsorption_energy_eV": {"reaction": "Co(acac)3(g) → Co(acac)3*", "rev-vdW-DF2": -2.16, "r²SCAN+rVV10": -2.54, "optB88-vdW": -2.31, "RPBE": 0.79, "range": "3.33 eV, 171% of their mean size (0.38 eV without RPBE)", "signs": "differ, but only by RPBE's"}, "formation_energy_eV": {"reaction": "Co(solid) + 15 CH4(g) + 6 H2O(g) → Co(acac)3* + 25.5 H2(g)", "rev-vdW-DF2": 13.8, "r²SCAN+rVV10": 15.14, "optB88-vdW": 13.0, "RPBE": 19.94, "range": "6.94 eV, 45% of their mean size (2.14 eV without RPBE)", "signs": "agree"}, "desorption": {"about": "Whole, by detailed balance with an ideal gas, assuming that every collision sticks with no barrier, on 15 sites a nm². It may react sooner. The adsorbate's atoms vibrate harmonically on a rigid slab, with imaginary modes and those under 50 cm⁻¹ raised to that, which understates the entropy of what is loosely bound.", "°C": [200, 300, 400], "rev-vdW-DF2_zero_point_change_on_adsorbing_eV": -0.06, "free_energy_of_adsorption_at_10_Pa_eV": {"rev-vdW-DF2": [-0.51, -0.15, 0.2], "r²SCAN+rVV10": [-0.89, -0.53, -0.18], "optB88-vdW": [-0.66, -0.3, 0.05]}, "log10_rate_constant_per_s": {"rev-vdW-DF2": [-1.8, 2.3, 5.1], "r²SCAN+rVV10": [-5.9, -1.1, 2.2], "optB88-vdW": [-3.4, 0.9, 3.9], "range": [4.1, 3.4, 2.9]}, "unbound_at_this_structure_or_too_weakly_bound_for_a_rate_in": ["RPBE"]}, "in_rev-vdW-DF2": {"bonded": "C to 1 Co (×2); O to 1 Si; O to 1 Co", "bonds_to_the_slab_Å": {"C8–Co(s)": [2.1], "C10–Co(s)": [2.06], "O15–Si(s)": [1.79], "O29–Co(s)": [2.03]}, "own_bonds_Å": {"C2–C6": 1.5, "Co1–O7": 1.92, "C6–O7": 1.28, "C6–C8": 1.44, "C8–C10": 1.44, "C10–C11": 1.51, "Co1–O15": 1.94, "C10–O15": 1.44, "C16–C20": 1.5, "Co1–O21": 1.89, "C20–O21": 1.28, "C20–C22": 1.41, "C22–C24": 1.4, "C24–C25": 1.5, "Co1–O29": 1.94, "C24–O29": 1.33, "C30–C34": 1.51, "Co1–O35": 1.88, "C34–O35": 1.28, "C34–C36": 1.4, "C36–C38": 1.4, "C38–C39": 1.51, "Co1–O43": 1.89, "C38–O43": 1.28}, "bader_charge_e": -0.84, "bader_charges_e": {"Co1": 1.41, "C2": -0.01, "C6": 0.77, "O7": -1.06, "C8": -0.12, "C10": 0.3, "C11": 0.03, "O15": -1.22, "C16": 0.01, "C20": 0.75, "O21": -1.05, "C22": -0.04, "C24": 0.6, "C25": 0.02, "O29": -1.07, "C30": 0.02, "C34": 0.75, "O35": -1.06, "C36": -0.05, "C38": 0.76, "C39": 0.02, "O43": -1.06}, "work_function_eV": {"clean": 4.79, "with_it": 3.44}, "d_band_centre_of_the_bonded_atoms_when_clean_eV": -1.05, "largest_move_of_a_slab_atom_Å": 0.21, "wavenumbers_cm-1": "32 44 47 53 60 73 85 87 95 97 100 107 133 140 149 162 172 174 186 203 209 212 219 227 236 253 261 270 278 288 322 339 360 365 373 397 418 423 433 452 456 473 489 524 541 580 590 625 635 637 653 669 675 680 747 758 771 798 895 896 920 936 941 962 974 983 993 1000 1002 1002 1004 1006 1009 1016 1021 1070 1148 1178 1187 1240 1247 1270 1313 1321 1327 1332 1338 1344 1346 1360 1369 1388 1396 1404 1405 1406 1412 1415 1421 1421 1426 1430 1451 1456 1471 1506 1512 1553 2686 2798 2878 2923 2952 2952 2975 2983 2989 2990 3009 3011 3026 3033 3043 3047 3051 3052 3057 3094 3120", "poses_and_their_eV_above_it_on_the_structures_mesh": [["C to 1 Co (×2); O to 1 Si; O to 1 Co", 0.0], ["O to 1 Co; C to 1 Co (×2); O to 1 Si", 0.0], ["C to 1 Co (×4); O to 1 Si (×2); H to 1 Co; O to 1 Co", 0.82], ["C to 1 Co (×2); O to 1 Co; C to 1 Si; C to 1 Co and 1 Si; O to 1 Si", 0.91]], "structure_Å": "Co1 0.00 0.00 3.28; C2 0.20 4.14 2.97; H3 0.75 4.50 2.06; H4 0.91 4.17 3.81; H5 -0.63 4.84 3.13; C6 -0.28 2.75 2.73; O7 0.55 1.82 3.02; C8 -1.61 2.56 2.22; H9 -2.30 3.37 2.47; C10 -2.18 1.29 1.87; C11 -3.51 0.86 2.43; H12 -3.36 0.47 3.44; H13 -3.97 0.05 1.82; H14 -4.22 1.70 2.45; O15 -1.25 0.19 1.81; C16 -0.70 -4.11 3.58; H17 -1.32 -4.31 2.69; H18 -1.38 -4.03 4.45; H19 -0.01 -4.95 3.71; C20 0.03 -2.81 3.36; O21 -0.67 -1.75 3.54; C22 1.39 -2.81 3.01; H23 1.97 -3.73 3.15; C24 2.06 -1.69 2.53; C25 3.55 -1.56 2.69; H26 3.71 -1.18 3.71; H27 4.06 -2.52 2.58; H28 3.97 -0.84 1.98; O29 1.43 -0.59 2.11; C30 -2.38 1.45 6.37; H31 -2.19 1.72 7.42; H32 -2.75 2.34 5.83; H33 -3.18 0.70 6.34; C34 -1.16 0.91 5.68; O35 -1.34 0.61 4.45; C36 0.05 0.78 6.39; H37 0.07 1.08 7.43; C38 1.21 0.24 5.82; C39 2.46 0.09 6.65; H40 2.31 0.42 7.68; H41 3.27 0.68 6.19; H42 2.78 -0.97 6.64; O43 1.32 -0.17 4.61; Co(s) -1.85 2.35 0.14; Si(s) -0.77 0.17 0.09; Co(s) 1.37 -0.84 0.10"}, "run_times": ["a search for a fragment's poses with the learned potential PET-MAD (171 atoms): 3,131 s on 16 vCPUs (AMD EPYC).", "relaxations with a learned potential, and not DFT (171 atoms): 63 s on one shared H100.", "rev-vdW-DF2 relaxation of a slab, 5 runs (128 to 171 atoms): 64 to 3,005 s each on 16 vCPUs (AMD EPYC).", "rev-vdW-DF2 single point on a slab, with a search for lower electronic states, 3 runs (128 to 171 atoms): 39 to 3,100 s each on 16 vCPUs (AMD EPYC).", "r²SCAN+rVV10 single point on a slab, with a search for lower electronic states, 2 runs (128 to 171 atoms): 226 to 454 s each on 16 vCPUs (AMD EPYC).", "optB88-vdW single point on a slab, with a search for lower electronic states, 2 runs (128 to 171 atoms): 64 to 92 s each on 16 vCPUs (AMD EPYC).", "RPBE single point on a slab, with a search for lower electronic states, 2 runs (128 to 171 atoms): 42 to 83 s each on 16 vCPUs (AMD EPYC).", "rev-vdW-DF2 force constants of an adsorbate by finite differences in the DFT code, 8 runs (171 atoms): 1,417 to 1,944 s each on 16 vCPUs (AMD EPYC)."]}